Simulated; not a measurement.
{"step": "SiF2N(CH3)2* → N(CH3)2* + SiF2*", "face": "tetragonal MoSi₂(112)", "about": "Part of a network of reactions for the thermal atomic layer deposition of MoSi2 on itself. The slab was cut from the crystal at rev-vdW-DF2's lattice (a = 3.215, c = 7.867 Å), and is 8.3 Å thick, with its lowest 57% of atoms held and Si outermost. In rev-vdW-DF2 it had the lowest surface energy of 19 endings of 9 low-index faces that aren't polar, each in its smallest cell, at chemical potentials midway between those of the film's equilibria with its two neighbouring solids. In rev-vdW-DF2's tests of this slab with Cl, CO and an adatom, a finer k-mesh than the energies' moved an energy of adsorption by up to 0.02 eV (1.8%), a wider cell (where the site was the same) by 0.03 eV (2.3%), and more held layers by 0.09 eV (7.4%), where the percentages are of those energies' mean size. Its outer atoms shift off their symmetric places, in patterns that lie within 0.02 eV a cell of one another. The film is taken to be this form of the crystal, though it may grow in another, or be amorphous.", "method": "Plane-wave PAW DFT in our DFT code. rev-vdW-DF2 made the structures and vibrations, from starts that learned potentials proposed, and r²SCAN+rVV10, optB88-vdW and RPBE are single points on those structures. optB88-vdW is close kin to rev-vdW-DF2, so their agreement shows little, and RPBE has no dispersion, so it binds large fragments too weakly. A star marks what is adsorbed. Each fragment is alone in its cell on a clean face, where a film that grows is crowded and rough. Energies are electronic, with no zero-point energy unless they say so. The slab is Mo24Si60, with its lowest 48 atoms held, in a cell of 1.24 nm² by 25 Å, with a dipole correction. Its k-mesh is 2×2 shifted for structures and 3×3 for energies, which are extrapolated from a Gaussian smearing of 0.2 eV. Each energy had a search for lower electronic states. rev-vdW-DF2's also tested for a magnet, and the other methods have spin only where it found one. Wavenumbers are with the slab held still, so by the reduced mass the stretch of a bond to one of its atoms is too low, by up to about half where that atom is much the lighter. Reactants and products are each at their lowest found, and apart, from runs that aren't among those timed here. Atoms count as bonded within 1.22 times the sum of their covalent radii plus 0.1 Å, and hollows of different stacking aren't told apart.", "search": "The learned potential PET-MAD began 18 scans and 40 guesses with the bonds half made, and refined the lowest, which it also tried at 24 other places. Another learned potential climbed from 32 copies of the lowest tops. DFT tried 3 of the lowest paths, and a lower one may exist. Moves between sites and conformers are taken to be faster than the step. One calculator jumped between all these structures, which is the likely cause of any warning on its trajectory's energy.", "known_errors": ["Against 15 barriers of small molecules on Ru, Rh, Ir and NiAl, derived from measurements (three are those of functionals that match molecular beams, one of them RPBE), the mean absolute error was 0.41 eV (46% of the mean size) in rev-vdW-DF2, 0.50 (55%) in r²SCAN+rVV10, 0.35 (39%) in optB88-vdW and 0.16 (18%) in RPBE. On average rev-vdW-DF2 put the 7 from the gas 0.56 eV (77%) too low, the 5 splittings on the surface 0.29 eV (31%) too low and the 3 recombinations 0.28 eV (22%) too high. In rev-vdW-DF2, 29 differences between them of over 0.2 eV (0.87 on average) were 58% off, and 86% had the right sign. So rev-vdW-DF2 missed our pass mark (0.2 eV and 25%, with differences under 50% off and 85% right in sign). RPBE met it. Trends between faces are barely tested. No measured case had a halogen, a precursor or a large ligand, or was on Mo or a silicide.", "A random 162 steps were searched again on PET-MAD alone, about three times as hard and from another seed. In rev-vdW-DF2 its top was over 0.1 eV lower (about 14% of a typical barrier) in 24, and that much higher in 11. Only 10 of the lower ones were converged saddles that lead to the products, and those were at most 0.5 eV lower.", "As a test of the program alone, VASP made r²SCAN+rVV10 single points on the same structures for 1099 steps of smaller fragments without spin. Its barriers differed from our DFT code's by a mean 0.004 eV (0.6% of their mean size), and by at most 0.03."], "outcome": "The top is a saddle that was converged on DFT's forces, with a negative curvature along its mode. DFT relaxations from its two sides gave the structures before and after it. Those could stop at 0.05 eV/Å, so either may be a shelf and no true minimum.", "top_above_the_reactants_eV": {"rev-vdW-DF2": 0.69, "r²SCAN+rVV10": 0.82, "optB88-vdW": 0.65, "RPBE": 0.55, "range": "0.27 eV, 40% of their mean size (0.17 eV without RPBE)"}, "reaction_energy_eV": {"rev-vdW-DF2": 0.5, "r²SCAN+rVV10": 0.58, "optB88-vdW": 0.46, "RPBE": 0.17, "range": "0.41 eV, 96% of their mean size (0.12 eV without RPBE)", "signs": "agree"}, "rates": {"about": "By transition-state theory, at kT/h over the highest in free energy of the top and the two sides, with no tunnelling, diffusion or count of equivalent paths. Where two fragments meet, a constant is per site, and is to be multiplied by both coverages. The adsorbate's atoms vibrate harmonically on a rigid slab, with imaginary modes and those under 50 cm⁻¹ raised to that, which understates the entropy of what is loosely bound.", "°C": [200, 300, 400], "forward": {"rev-vdW-DF2_zero_point_change_to_the_top_eV": -0.04, "rev-vdW-DF2_prefactor_over_the_top_at_300_°C_per_s": "6.5e+12", "log10_rate_constant_per_s": {"rev-vdW-DF2": [5.8, 7.1, 8.0], "r²SCAN+rVV10": [4.5, 6.0, 7.0], "optB88-vdW": [6.2, 7.4, 8.3], "RPBE": [7.3, 8.3, 9.0], "range": [2.8, 2.3, 2.0], "range_without_RPBE": [1.7, 1.4, 1.3]}}, "backward": {"rev-vdW-DF2_zero_point_change_to_the_top_eV": 0.02, "rev-vdW-DF2_prefactor_over_the_top_at_300_°C_per_s": "2.0e+11", "log10_rate_constant_per_s": {"rev-vdW-DF2": [9.1, 9.5, 9.7], "r²SCAN+rVV10": [8.6, 9.0, 9.4], "optB88-vdW": [9.1, 9.5, 9.7], "RPBE": [7.1, 7.8, 8.3], "range": [2.0, 1.7, 1.4], "range_without_RPBE": [0.5, 0.5, 0.3]}}}, "in_rev-vdW-DF2": {"apart": {"SiF2N(CH3)2*": "N to 1 Si; Si to 1 Mo and 1 Si", "N(CH3)2*": "N to 1 Si", "SiF2*": "Si to 1 Mo and 1 Si"}, "along_the_path": {"before": {"eV_against_the_top_on_the_structures_mesh": -0.1, "parting_N5–Si10_Å": 2.02, "bonded": "N to 1 Si; Si to 2 Si"}, "top": {"eV_against_the_top_on_the_structures_mesh": 0.0, "parting_N5–Si10_Å": 2.54, "bonded": "N to 1 Si; Si to 2 Si"}, "after": {"eV_against_the_top_on_the_structures_mesh": -0.14, "parting_N5–Si10_Å": 3.51, "bonded": "N to 1 Si; Si to 2 Si"}}, "at_the_top": {"bonds_to_the_slab_Å": {"N5–Si(s)": [1.81], "Si10–Si(s)": [2.39, 2.44]}, "own_bonds_Å": {"C1–N5": 1.48, "N5–C6": 1.47, "Si10–F11": 1.61, "Si10–F12": 1.62}, "bader_charge_e": -0.67, "bader_charges_e": {"C1": 0.31, "N5": -1.39, "C6": 0.31, "Si10": 1.73, "F11": -0.85, "F12": -0.87}, "work_function_eV": {"clean": 4.58, "with_it": 4.48}, "largest_move_of_a_slab_atom_Å": 0.45, "wavenumbers_cm-1": "80i 64 88 131 146 153 180 198 215 242 251 286 293 315 379 527 776 835 899 1022 1075 1114 1127 1214 1387 1411 1422 1433 1438 1452 2894 2898 2980 2984 3025 3029", "structure_Å": "C1 0.00 0.00 2.67; H2 -0.38 0.41 3.62; H3 0.72 -0.81 2.90; H4 0.52 0.80 2.12; N5 -1.12 -0.52 1.86; C6 -1.81 -1.60 2.59; H7 -1.14 -2.48 2.70; H8 -2.70 -1.92 2.03; H9 -2.11 -1.25 3.58; Si10 -2.85 1.31 1.50; F11 -3.61 0.67 2.78; F12 -1.68 2.23 2.13; Si(s) -0.77 -0.79 0.12; Si(s) -3.43 -0.02 -0.47; Si(s) -4.25 2.70 0.14"}}, "run_times": ["a search for a fragment's poses with the learned potential PET-MAD (96 atoms): 599 s on 16 vCPUs (AMD EPYC).", "a search for a step's saddles with the learned potential PET-MAD (96 atoms): 1,833 s on 16 vCPUs (AMD EPYC).", "rev-vdW-DF2 search for a saddle and its ends in our DFT code, with the learned potential PET-MAD choosing the steps, 2 runs (96 atoms): 444 to 455 s each on 16 vCPUs (AMD EPYC).", "rev-vdW-DF2 relaxation of a slab in our DFT code (84 atoms): 23 s on 16 vCPUs (AMD EPYC).", "rev-vdW-DF2 single point on a slab in our DFT code, with a search for lower electronic states, 3 runs (84 to 96 atoms): 16 to 311 s each on 16 vCPUs (AMD EPYC).", "r²SCAN+rVV10 single point on a slab in our DFT code, with a search for lower electronic states, 2 runs (84 to 96 atoms): 92 to 175 s each on 16 vCPUs (AMD EPYC).", "optB88-vdW single point on a slab in our DFT code, with a search for lower electronic states, 2 runs (84 to 96 atoms): 29 to 72 s each on 16 vCPUs (AMD EPYC).", "RPBE single point on a slab in our DFT code, with a search for lower electronic states, 2 runs (84 to 96 atoms): 41 to 50 s each on 16 vCPUs (AMD EPYC).", "searches for saddles and their ends with a learned potential, and not DFT (96 atoms): 42 s on one shared H100.", "rev-vdW-DF2 force constants of an adsorbate by finite differences in our DFT code, 2 runs (96 atoms): 605 to 698 s each on 16 vCPUs (AMD EPYC)."]}